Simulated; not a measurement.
{"formula": "Li2CrF6", "space_group": "P2_1/c", "property": "relaxed structure and formation energy", "method": {"name": "r²SCAN+U (U = 1 eV on Cr)", "program": "dft", "known_error": "On oxides and halides with a U in our tests, it missed measured formation enthalpies by 0.03 eV per atom and volumes by 1% on average. Its competing phases and elements may have used any of our builds. Put on one zero, their energies agreed within 0.13 meV per atom in nine of ten, but about one magnetic run in fifty ended in another state."}, "notes": ["A learned potential took the relaxation's first steps, and DFT finished it. No distortion of lower symmetry was looked for, except any that an order of spins or orbitals brings, so the crystal may be unstable against one.", "The hull is built from a list of measured and predicted phases of these elements, in the same method. Most of those were relaxed by a learned potential and then loosely by DFT, which in a few left the potential's cell as it was.", "The energies of the metals with a U, and of O₂, F₂ and Cl₂, each have a shift that is fitted to measured formation enthalpies.", "In our tests on fluorides of Cr and Co, the method favoured the metal's higher valence by about 0.2 eV per metal atom, which bears on the energy above the hull.", "A label such as F1 counts that element's sites, in the structure's order.", "The formation energy is relative to bcc Li, Cr's fitted energy and F₂'s fitted energy.", "In our tests on five chlorides and bromides, the gap in r²SCAN with a U was up to 1.5 eV too narrow. We have tested no fluoride, whose gap may be several eV too narrow.", "r²SCAN+U can choose the wrong magnetic order, or give one to a crystal that really has none."], "caution": "Some of these results are doubtful; see the notes after them.", "values": {"formation_energy_eV_per_atom": -2.948, "energy_above_hull_meV_per_atom": 0, "band_gap_eV": 1.14, "gap_is_direct": true, "least_direct_gap_eV": 1.14, "density_g_per_cm3": 3.25, "volume_Å3_per_atom": 10.2, "magnetic_order": "ferromagnetic", "kind_of_order_is_decided_in_this_method": false, "net_moment_μB_per_formula_unit": 2.0, "dimensions_of_bonding": 3, "is_polar": false, "nearest_neighbours_Å": {"Cr–F": 1.81, "Li–F": 1.95}, "neighbours": {"Li": "6 F at 1.95 to 2.08 Å [LiF₆ octahedron, angles 76 to 100°]", "Cr": "6 F (4 at 1.81 and 2 at 1.86 Å) [CrF₆ octahedron, angles 85 to 95°]", "F1": "1 Cr at 1.81 Å and 2 Li at 2.02 and 2.08 Å", "F2": "1 Cr at 1.81 Å and 2 Li at 2.02 and 2.04 Å", "F3": "1 Cr at 1.86 Å and 2 Li at 1.95 and 1.99 Å"}, "shortest_distances_of_other_pairs_Å": {"Li–Li": 2.92, "Li–Cr": 2.96}, "lowest_mixture_of_other_formulas": [{"formula": "LiCrF5", "space_group": "Pmmn", "share_of_atoms": 0.778, "formation_energy_eV_per_atom": -2.816, "structure_is_by_analogy": true}, {"formula": "LiF", "space_group": "Fm-3m", "share_of_atoms": 0.222, "formation_energy_eV_per_atom": -3.182, "structure_is_from": "the Materials Project"}], "energy_above_that_mixture_meV_per_atom": -51}, "measured": ["Measured: volume 10.38 Å³/atom (diffraction)."], "structure": {"cell": {"a": 4.56, "b": 4.562, "c": 9.878, "beta": 116.67}, "sites": [["Li", "4e", 0.3462, -0.0015, 0.3348], ["Cr", "2a", 0, 0, 0], ["F", "4e", 0.0428, 0.6919, 0.349], ["F", "4e", 0.2799, 0.2185, 0.4988], ["F", "4e", 0.348, 0.6941, 0.655]], "relaxed_in": "r²SCAN+U (U = 1 eV on Cr)", "before_relaxation": {"source": "a calculated one from the Materials Project", "space_group": "P2_1/c", "cell": {"a": 4.534, "b": 4.54, "c": 9.839, "beta": 116.95}, "sites": [["Li", "4e", 0.3403, 0.0003, 0.3347], ["Cr", "2a", 0, 0, 0], ["F", "4e", 0.0421, 0.693, 0.3469], ["F", "4e", 0.282, 0.2161, 0.4994], ["F", "4e", 0.3503, 0.6945, 0.6554]]}}, "notes_on_the_results": {"notes": ["Through its 6 F, Li shares edges with 1 Li and 1 Cr, and corners with 4 Li (Li–F–Li 124 to 125°) and 4 Cr. Through its 6 F, Cr shares edges with 2 Li, and corners with 8 Li.", "Another structure of this formula, one built by analogy with a form of Li₂VF₆, in space group P4_2/mnm, lies 1 meV per atom above the crystal, which counts as a tie, and has nearly the same volume.", "The relaxed crystal is itself among the listed phases, one from the Materials Project, and the Materials Project or the COD lists a sample in its space group.", "The magnetic order is undecided, since the lowest states are too close to rank with confidence.", "Occupations of the d shells' natural orbitals, out of 1 for each spin, with U = 1 eV on Cr: Cr, majority 0.97 × 2, 0.36, 0.31, 0.28 and minority 0.29, 0.28, 0.19, 0.15, 0.14.", "The electrons with a U may settle in several states, and this is the lowest that a search found in this cell.", "The band gap is direct, at Γ. Both edges of the gap belong to the majority spin."]}, "run_times": {"relaxation_and_ground_state": ["r²SCAN+U single point, 7 runs (18 atoms, spin-polarised): from 8 s (36 k-points, light settings) to 20 s (64 k-points, light settings) on 4 vCPUs (AMD EPYC), summing to 91 s.", "r²SCAN+U single point, 8 runs (spin-polarised, light settings): from 7 s (18 atoms, 48 k-points) to 25 s (72 atoms, 16 k-points) on 16 vCPUs, summing to 1.7 min.", "r²SCAN+U search for the lowest filling of the orbitals, 2 runs (18 atoms, 18 k-points, spin-polarised, light settings): 14 to 57 s each on 4 vCPUs (AMD EPYC).", "r²SCAN+U relaxation, 5 runs (spin-polarised): from 20 s (18 atoms, 224 k-points, 2 steps) to 41 s (36 atoms, 112 k-points, 2 steps) on 16 vCPUs (AMD EPYC), summing to 2.4 min.", "r²SCAN+U single point (18 atoms, 48 k-points, light settings): 12 s on 4 vCPUs (AMD EPYC).", "r²SCAN+U single point (18 atoms, 48 k-points, light settings): 29 s on 16 vCPUs (AMD EPYC).", "r²SCAN+U single point with band energies, 2 runs (18 atoms, 224 k-points, spin-polarised): 16 s (bands at 21 k-points) and 22 s (bands at 124 k-points) on 16 vCPUs (AMD EPYC).", "Together these used 94 vCPU-minutes."]}}